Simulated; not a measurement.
{"series": "Responses to fields and strains: Fluorite oxides with 4 W on cation sites and 2 cation vacancies, in a cell of 32 formula units, stress-free", "what_changes": "the host", "about": "These values are gathered from the members' own records, and the series may have further members that aren't given here. A pair of members is compared in the methods that have both. The methods disagree on it if two put it in opposite orders, each by more than any stated margin, and it's otherwise too close to tell if one is within that margin. Signs are counted likewise. A percentage is null where the mean size is within the margin. Agreement between methods doesn't show that they're right.", "quantities": [{"quantity": "the polar phase's mean static permittivity", "methods_and_checks": ["DFT, for one domain at 0 K, from structures that the learned potential PET-MAD proposed. Each functional has its own relaxations. Against measurements, the static permittivity of stress-free cells in r²SCAN+rVV10 had errors of −31 to +145% (8 values) in HfO2 and its alloys and −11 to +27% (6 values) in ZrO2 and its alloys."], "members": [{"member": "Hf0.5Zr0.5O2", "note": "In r²SCAN+rVV10, r²SCAN, PBEsol and HSE06 the polar cell lies 25 to 29% of the way from the pure phase to the monoclinic phase, so its piezoelectric constants can be far from an undistorted one's.", "r²SCAN+rVV10": 26.2, "r²SCAN": 27.4, "PBEsol": 27.4, "LDA": 27.7, "HSE06": 27.2}, {"member": "HfO2", "note": "Its own record lists a doubt. In HSE06 the polar cell would deform if it were wholly free, so its permittivity is only that of a held cell.", "r²SCAN+rVV10": 24.2, "r²SCAN": 25.0, "PBEsol": 25.8, "LDA": 23.6}]}, {"quantity": "the polar phase's e33, in C/m²", "methods_and_checks": ["DFT, for one domain at 0 K, from structures that the learned potential PET-MAD proposed. Each functional has its own relaxations. Signs are for an axis along the polarisation, as counted from the fluorite structure. This quantity wasn't checked against measurements in HfO2 or ZrO2."], "members": [{"member": "Hf0.5Zr0.5O2", "note": "In r²SCAN+rVV10, r²SCAN, PBEsol and HSE06 the polar cell lies 25 to 29% of the way from the pure phase to the monoclinic phase, so its piezoelectric constants can be far from an undistorted one's.", "r²SCAN+rVV10": -1.09, "r²SCAN": -1.16, "PBEsol": -0.94, "LDA": -2.41, "HSE06": -1.42}, {"member": "HfO2", "note": "Its own record lists a doubt. In HSE06 the polar cell would deform if it were wholly free.", "r²SCAN+rVV10": -1.79, "r²SCAN": -1.64, "PBEsol": -1.68, "LDA": -1.76}], "agreement": {"margin": 0.015, "all methods": {"on_each_member's_sign": {"agree": 2, "disagree": 0}, "on_each_pair's_order": {"agree": 0, "disagree": 1}}, "r²SCAN against r²SCAN+rVV10": {"on_each_member's_sign": {"agree": 2, "disagree": 0}, "on_each_pair's_order": {"agree": 1, "disagree": 0}, "mean_difference": 0.04, "mean_absolute_difference_as_percent_of_the_mean_size": 7.6, "mean_absolute_difference_in_changes_between_members_as_percent_of_their_mean_size": 31.4}, "PBEsol against r²SCAN+rVV10": {"on_each_member's_sign": {"agree": 2, "disagree": 0}, "on_each_pair's_order": {"agree": 1, "disagree": 0}, "mean_difference": 0.13, "mean_absolute_difference_as_percent_of_the_mean_size": 9.0, "mean_absolute_difference_in_changes_between_members_as_percent_of_their_mean_size": 5.7}, "LDA against r²SCAN+rVV10": {"on_each_member's_sign": {"agree": 2, "disagree": 0}, "on_each_pair's_order": {"agree": 0, "disagree": 1}, "mean_difference": -0.645, "mean_absolute_difference_as_percent_of_the_mean_size": 46.9, "mean_absolute_difference_in_changes_between_members_as_percent_of_their_mean_size": 192.9}}}, {"quantity": "the polar phase's d33 with its plane clamped, in pm/V", "methods_and_checks": ["DFT, for one domain at 0 K, from structures that the learned potential PET-MAD proposed. Each functional has its own relaxations. Signs are for an axis along the polarisation, as counted from the fluorite structure. This quantity wasn't checked against measurements in HfO2 or ZrO2."], "members": [{"member": "Hf0.5Zr0.5O2", "note": "In r²SCAN+rVV10, r²SCAN, PBEsol and HSE06 the polar cell lies 25 to 29% of the way from the pure phase to the monoclinic phase, so its piezoelectric constants can be far from an undistorted one's. The polar phase's softest strain has a modulus of 38 GPa in r²SCAN+rVV10, 25 GPa in r²SCAN, 36 GPa in PBEsol, 6 GPa in LDA and 11 GPa in HSE06, so the constants d that involve it are uncertain.", "r²SCAN+rVV10": -3.72, "r²SCAN": -4.25, "PBEsol": -3.31, "LDA": -16.81, "HSE06": -5.98}, {"member": "HfO2", "note": "Its own record lists a doubt. In HSE06 the polar cell would deform if it were wholly free. The polar phase's softest strain has a modulus of 52 GPa in r²SCAN+rVV10, 33 GPa in r²SCAN, 46 GPa in PBEsol and 65 GPa in LDA, so the constants d that involve it are uncertain.", "r²SCAN+rVV10": -5.52, "r²SCAN": -5.38, "PBEsol": -5.39, "LDA": -5.34}], "agreement": {"margin": 0.05, "all methods": {"on_each_member's_sign": {"agree": 2, "disagree": 0}, "on_each_pair's_order": {"agree": 0, "disagree": 1}}, "r²SCAN against r²SCAN+rVV10": {"on_each_member's_sign": {"agree": 2, "disagree": 0}, "on_each_pair's_order": {"agree": 1, "disagree": 0}, "mean_difference": -0.195, "mean_absolute_difference_as_percent_of_the_mean_size": 7.3, "mean_absolute_difference_in_changes_between_members_as_percent_of_their_mean_size": 37.2}, "PBEsol against r²SCAN+rVV10": {"on_each_member's_sign": {"agree": 2, "disagree": 0}, "on_each_pair's_order": {"agree": 1, "disagree": 0}, "mean_difference": 0.27, "mean_absolute_difference_as_percent_of_the_mean_size": 5.8, "mean_absolute_difference_in_changes_between_members_as_percent_of_their_mean_size": 15.6}, "LDA against r²SCAN+rVV10": {"on_each_member's_sign": {"agree": 2, "disagree": 0}, "on_each_pair's_order": {"agree": 0, "disagree": 1}, "mean_difference": -6.45, "mean_absolute_difference_as_percent_of_the_mean_size": 143.6, "mean_absolute_difference_in_changes_between_members_as_percent_of_their_mean_size": 737.2}}}, {"quantity": "the tetragonal phase's mean static permittivity", "methods_and_checks": ["DFT, for one domain at 0 K, from structures that the learned potential PET-MAD proposed. Each functional has its own relaxations. Against measurements, the static permittivity of stress-free cells in r²SCAN+rVV10 had errors of −31 to +145% (8 values) in HfO2 and its alloys and −11 to +27% (6 values) in ZrO2 and its alloys."], "members": [{"member": "Hf0.5Zr0.5O2", "note": "In every method the tetragonal cell has distorted with the cell's own period, and only 46 to 54% of the Hf and Zr that could have eight bonds keep them. That can halve its permittivity.", "r²SCAN+rVV10": 32.8, "r²SCAN": 31.0, "PBEsol": 30.6, "LDA": 28.6, "HSE06": 28.5}, {"member": "HfO2", "note": "In every method the tetragonal cell has distorted with the cell's own period, and only 42 to 46% of the Hf and Zr that could have eight bonds keep them. That can halve its permittivity.", "r²SCAN+rVV10": 27.2, "r²SCAN": 27.6, "HSE06": 26.6}], "agreement": {"margin": 0.3, "all methods": {"on_each_member's_sign": {"agree": 2, "disagree": 0}, "on_each_pair's_order": {"agree": 1, "disagree": 0}}, "r²SCAN against r²SCAN+rVV10": {"on_each_member's_sign": {"agree": 2, "disagree": 0}, "on_each_pair's_order": {"agree": 1, "disagree": 0}, "mean_difference": -0.7, "mean_absolute_difference_as_percent_of_the_mean_size": 3.7, "mean_absolute_difference_in_changes_between_members_as_percent_of_their_mean_size": 39.3}, "HSE06 against r²SCAN+rVV10": {"on_each_member's_sign": {"agree": 2, "disagree": 0}, "on_each_pair's_order": {"agree": 1, "disagree": 0}, "mean_difference": -2.45, "mean_absolute_difference_as_percent_of_the_mean_size": 8.2, "mean_absolute_difference_in_changes_between_members_as_percent_of_their_mean_size": 66.1}}}, {"quantity": "the monoclinic phase's mean static permittivity", "methods_and_checks": ["DFT, for one domain at 0 K, from structures that the learned potential PET-MAD proposed. Each functional has its own relaxations. Against measurements, the static permittivity of stress-free cells in r²SCAN+rVV10 had errors of −31 to +145% (8 values) in HfO2 and its alloys and −11 to +27% (6 values) in ZrO2 and its alloys."], "members": [{"member": "Hf0.5Zr0.5O2", "r²SCAN+rVV10": 19.3, "r²SCAN": 19.5, "PBEsol": 20.1, "LDA": 19.3, "HSE06": 18.7}, {"member": "HfO2", "r²SCAN+rVV10": 18.2, "r²SCAN": 18.4, "PBEsol": 19.1, "LDA": 18.4, "HSE06": 17.7}], "agreement": {"margin": 0.2, "all methods": {"on_each_member's_sign": {"agree": 2, "disagree": 0}, "on_each_pair's_order": {"agree": 1, "disagree": 0}}, "r²SCAN against r²SCAN+rVV10": {"on_each_member's_sign": {"agree": 2, "disagree": 0}, "on_each_pair's_order": {"agree": 1, "disagree": 0}, "mean_difference": 0.2, "mean_absolute_difference_as_percent_of_the_mean_size": 1.1, "mean_absolute_difference_in_changes_between_members_as_percent_of_their_mean_size": 0.0}, "PBEsol against r²SCAN+rVV10": {"on_each_member's_sign": {"agree": 2, "disagree": 0}, "on_each_pair's_order": {"agree": 1, "disagree": 0}, "mean_difference": 0.85, "mean_absolute_difference_as_percent_of_the_mean_size": 4.5, "mean_absolute_difference_in_changes_between_members_as_percent_of_their_mean_size": 9.1}, "LDA against r²SCAN+rVV10": {"on_each_member's_sign": {"agree": 2, "disagree": 0}, "on_each_pair's_order": {"agree": 1, "disagree": 0}, "mean_difference": 0.1, "mean_absolute_difference_as_percent_of_the_mean_size": 0.5, "mean_absolute_difference_in_changes_between_members_as_percent_of_their_mean_size": 18.2}, "HSE06 against r²SCAN+rVV10": {"on_each_member's_sign": {"agree": 2, "disagree": 0}, "on_each_pair's_order": {"agree": 1, "disagree": 0}, "mean_difference": -0.55, "mean_absolute_difference_as_percent_of_the_mean_size": 2.9, "mean_absolute_difference_in_changes_between_members_as_percent_of_their_mean_size": 9.1}}}]}